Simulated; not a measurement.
{"film": "amorphous In–Zn oxide (In:Zn = 5:1)", "defect": "an oxygen vacancy", "method": "Plane-wave PAW DFT in VASP 6.6.1, with the potentials In_d, Ga_d_GW, Zn, O and H, at 450 eV, in a periodic amorphous cell of about 72 metal atoms, made self-consistent at the one k-point (¼, ¼, ¼). Each run begins with a rough one in PBEsol, which in a charged cell gives a BRMIX warning, as it starts from neutral atoms. Every run is a single point at a structure that r²SCAN relaxed in our DFT code, in a cell that a learned potential had quenched. A defect's structure is a minimum from a search about one site. It needn't be the lowest there, nor its charge the stable one. The cell has one defect for about 100 O, and a uniform background cancels any charge. Its O are matched to the perfect film's by the least movement, which also names any vacant site, and a distance from the defect is from the nearest of that site and its H. The O K edge is the absorption of X-rays by one O's 1s electron, in the dipole approximation, as the mean of three polarisations. The cell is made self-consistent, without spin, with a whole 1s electron or half of one taken from that O and from the cell, in the meta-GGA r²SCAN or LAK. With that density held, the empty levels are found at four special k-points. A line's energy is its level, plus the cost in total energy of the whole hole in the same functional, plus one constant for each method, which puts crystalline ZnO's highest peak at 537.6 eV, the median of seven published spectra, which span 1.1 eV. Lines are Gaussians, 1 eV wide at half height, and there are no vibrations or excitations of a second electron. Everything is for 528 to 548 eV. The edge is where the cross-section first reaches 0.25 Mb, the mean energy is weighted by it, and a peak is a maximum that stands out by 3% of the highest. An initial-state shift is the depth of r²SCAN's 1s level with no hole, less the mean in the perfect cell. For that, the levels of the half of the atoms that lie furthest from the defect are aligned with the perfect cell's. The O is the hydroxyl's, or at a vacancy the one within 4 Å whose level the vacancy changes most, up or down. It's compared with the O at the same site of the perfect film. A film's spectrum would be the mean over all its O. In, Ga and Zn count as bonded to O within 2.65, 2.35 and 2.5 Å, and to H within 2.45, 2.2 and 2.25, and H to O within 1.3.", "film's_making": "The film is modelled by 7 cubic, periodic and stoichiometric cells of 174 atoms, with no surface and no hydrogen of their own. A learned potential cooled each from a melt, at 30 K/ps from 1,900 to 700 K, at no pressure. Most compositions were cooled more slowly, but those like this one then tend to crystallise. 1 more of this film's cells was dropped for beginning to crystallise. r²SCAN relaxed the cells to zero pressure, though a cube keeps a shear stress of about 1 GPa, and aged them: it put a vacancy (neutral, and +2) or a proton at each O, or a hydride beside each metal atom, relaxed, undid that and relaxed again, and kept any form that was over 0.04 eV lower with no O–O or metal–metal bond. A wider search can still find lower ones. A sputtered or ALD film isn't made so, and its structure may differ.", "known_errors": "At three sites in r²SCAN with a whole hole, a 3×3×3 mesh in place of the four k-points changed the cross-section by 1% on average, and moved the edge and peaks by at most 0.1 eV, though a faint peak can come or go. No larger cell was tried, and no second code has repeated a spectrum.", "lab_check": "Six measured peaks of crystalline β-Ga₂O₃, In₂O₃ and Mg(OH)₂ were compared with our nearest ones. On the scale that we had fixed beforehand, from the highest peaks of ZnO and MgO, r²SCAN's with a whole hole were 1.0 eV off on average, or 30% of the peaks' spacing, which misses our bar of 15%. That matched different peaks of MgO, so after seeing the spectra we set the scale here on ZnO alone. On it the miss is 0.5 eV (15%) with a whole hole in either functional, which is no fresh test. Half a hole does as well on the oxides, but gives no separate first peak in the hydroxide. The heights weren't checked, and we found no measured spectrum of a film like these or of a defect.", "series": "O K edges: oxygen vacancies in amorphous In–Zn oxide (In:Zn = 5:1)", "cell": {"name": "cell 2, site 88", "atoms_with_no_defect": "In60 Zn12 O102", "side_Å": 13.31, "film's_density_g/cm³": 6.63}, "charge": "0", "metals_about_the_vacant_site_in_the_perfect_film": "InZn2", "atoms_within_4_Å_of_the_defect_or_described_below,_by_their_numbers_in_this_cell,_xyz_in_Å": "the vacant site: 0.00 0.00 0.00; In 48: 1.42 -0.06 0.85; Zn 64: -0.41 1.64 0.20; Zn 66: -1.56 -0.25 -2.07; O 76: -1.42 -2.00 -1.23; O 129: 0.91 -1.70 2.11; O 82: 2.67 -0.88 -0.63; O 75: -2.32 1.50 0.91; O 95: 0.27 -0.33 -3.11; O 128: -0.32 2.86 -1.35; O 133: -2.00 -1.95 1.73; In 16: -0.66 -1.13 3.27; O 123: -2.75 1.28 -1.89; O 79: -0.39 3.24 1.50; In 22: 2.42 -0.53 -2.60; In 55: -3.35 -0.36 1.55; In 18: -1.35 -3.45 0.33; O 101: 3.13 0.28 1.99; O 161: -2.00 0.47 3.36", "about_this_form": ["In r²SCAN this form's highest filled level lies 0.3 to 0.7 eV under the conduction edge. "], "O": "atom 82", "is": "the most changed O within 4 Å", "neighbours_(and_how_many_O_each_metal_has)": "In at 2.02 Å (5 O), In at 2.09 Å (5 O), In at 2.10 Å (3 O)", "from_the_defect_Å": 2.88, "in_the_perfect_film": "In at 1.99 Å (5 O), In at 2.07 Å (5 O), In at 2.11 Å (5 O)", "moved_from_there_Å": 0.34, "initial-state_shift_in_r²SCAN_eV": 0.01, "of_which_the_change_from_the_perfect_film_eV": 0.24, "absorption_in_the_perfect_film": {"cross-section_in_Mb_at_every_0.5_eV_from_528_eV": {"r²SCAN, whole hole": "0.00 0.00 0.00 0.00 0.01 0.05 0.13 0.31 0.56 0.74 0.86 0.84 0.71 0.69 0.67 0.63 0.61 0.58 0.56 0.64 0.69 0.62 0.57 0.56 0.58 0.59 0.51 0.41 0.38 0.39 0.40 0.37 0.35 0.39 0.42 0.38 0.33 0.32 0.35 0.36 0.36", "r²SCAN, half a hole": "0.00 0.00 0.00 0.01 0.04 0.09 0.18 0.32 0.46 0.68 0.90 0.88 0.85 0.84 0.74 0.69 0.67 0.66 0.73 0.79 0.78 0.75 0.69 0.71 0.79 0.76 0.61 0.49 0.46 0.48 0.46 0.43 0.43 0.48 0.46 0.40 0.37 0.39 0.40 0.39 0.41", "LAK, whole hole": "0.00 0.00 0.00 0.00 0.02 0.06 0.16 0.36 0.60 0.72 0.82 0.82 0.73 0.68 0.63 0.60 0.60 0.55 0.53 0.60 0.63 0.57 0.54 0.54 0.58 0.57 0.48 0.40 0.38 0.39 0.39 0.35 0.35 0.40 0.41 0.35 0.31 0.31 0.35 0.36 0.36"}, "peaks_in_eV_(and_Mb)": {"r²SCAN, whole hole": "533.2 (0.88), 537.9 (0.69), 540.3 (0.60), 542.9 (0.40), 544.9 (0.42)", "r²SCAN, half a hole": "533.1 (0.92), 537.6 (0.79), 540.1 (0.80), 544.7 (0.48)", "LAK, whole hole": "533.2 (0.84), 537.9 (0.64), 540.2 (0.58), 544.8 (0.41)"}, "edge_eV": {"r²SCAN, whole hole": 531.37, "r²SCAN, half a hole": 531.26, "LAK, whole hole": 531.26}, "mean_energy_eV": {"r²SCAN, whole hole": 538.46, "r²SCAN, half a hole": 538.6, "LAK, whole hole": 538.41}}, "absorption_with_the_defect": {"cross-section_in_Mb_at_every_0.5_eV_from_528_eV": {"r²SCAN, whole hole": "0.00 0.00 0.00 0.00 0.03 0.09 0.19 0.33 0.51 0.59 0.69 0.85 0.96 0.92 0.78 0.69 0.65 0.57 0.53 0.61 0.66 0.61 0.54 0.49 0.50 0.55 0.53 0.44 0.36 0.33 0.32 0.31 0.29 0.28 0.31 0.35 0.37 0.41 0.42 0.40 0.37", "r²SCAN, half a hole": "0.00 0.00 0.01 0.03 0.06 0.13 0.22 0.34 0.46 0.61 0.76 0.85 0.98 1.03 0.92 0.82 0.75 0.67 0.70 0.80 0.83 0.75 0.64 0.63 0.71 0.72 0.62 0.50 0.45 0.41 0.39 0.35 0.32 0.33 0.37 0.39 0.43 0.46 0.44 0.42 0.42", "LAK, whole hole": "0.00 0.00 0.00 0.01 0.04 0.11 0.21 0.36 0.52 0.59 0.72 0.91 0.96 0.86 0.73 0.67 0.62 0.54 0.50 0.57 0.62 0.57 0.51 0.48 0.50 0.54 0.52 0.43 0.35 0.32 0.31 0.30 0.28 0.29 0.31 0.35 0.37 0.40 0.40 0.38 0.36"}, "peaks_in_eV_(and_Mb)": {"r²SCAN, whole hole": "534.1 (0.96), 538.0 (0.66), 540.6 (0.56), 546.9 (0.42)", "r²SCAN, half a hole": "534.4 (1.04), 537.9 (0.83), 540.3 (0.73), 546.6 (0.46)", "LAK, whole hole": "533.9 (0.97), 537.9 (0.62), 540.6 (0.55), 546.8 (0.41)"}, "edge_eV": {"r²SCAN, whole hole": 531.24, "r²SCAN, half a hole": 531.14, "LAK, whole hole": 531.14}, "mean_energy_eV": {"r²SCAN, whole hole": 538.32, "r²SCAN, half a hole": 538.4, "LAK, whole hole": 538.25}}, "change_from_the_perfect_film_eV": {"edge": {"r²SCAN, whole hole": -0.12, "r²SCAN, half a hole": -0.12, "LAK, whole hole": -0.12}, "mean energy": {"r²SCAN, whole hole": -0.14, "r²SCAN, half a hole": -0.2, "LAK, whole hole": -0.15}}, "run_times": ["r²SCAN ground state, with core levels and field gradients, in VASP, 2 runs (173 to 174 atoms): 572 to 627 s each on 16 vCPUs (AMD EPYC, Intel Xeon).", "r²SCAN single point with a core hole, and its absorption at that density, in VASP, 2 runs (173 to 174 atoms): 1,945 to 2,549 s each on 16 vCPUs (AMD EPYC, Intel Xeon).", "r²SCAN single point with half a core hole, and its absorption at that density, in VASP, 2 runs (173 to 174 atoms): 1,857 to 1,871 s each on 16 vCPUs (AMD EPYC, Intel Xeon).", "LAK single point with a core hole, and its absorption at that density, in VASP, 2 runs (173 to 174 atoms): 2,731 to 3,082 s each on 16 vCPUs (AMD EPYC).", "LAK ground state, with core levels and field gradients, in VASP, 2 runs (173 to 174 atoms): 847 to 980 s each on 16 vCPUs (AMD EPYC)."]}